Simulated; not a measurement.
{"formula": "Ta2Ir3B5", "space_group": "Imm2", "property": "optical response and colour of a metal", "method": {"name": "r²SCAN", "program": "dft", "known_error": "In our tests on 21 metals, its reflectance near 633 nm missed the measured one by 4 percentage points in the median, but by 19 to 28 in copper, TiN and AuAl₂, and in an earlier test by 38 in VN."}, "notes": ["The spectrum is that of independent particles, without local fields or spin–orbit coupling. The free electrons' damping isn't calculated, but taken as 0.1 eV. The transitions between bands are smeared by 0.1 eV, and their lifetimes, which would smooth peaks and dips, are left out.", "A reflectance is a flat surface's at normal incidence, and the colour is that of its mirror reflection in daylight. They and ε are means over polarisations. The film is free-standing and has that mean ε, and the sunlight is AM1.5G. The sphere is far smaller than the wavelength, and a value for a range is a mean over photon energy.", "The lowest plasmon is taken as the first energy at which ε₁ rises through zero with an ε₂ under 2, or under 5 if that zero is sharp."], "values": {"unscreened_plasma_energy_of_free_electrons_eV": 4.13, "least_unscreened_plasma_energy_over_polarisations_eV": 2.53, "polarisation_of_plasmon_and_onset": "along c", "lowest_plasmon_eV": null, "interband_onset_eV": null, "reflectance_percent": {"450 nm": 52, "550 nm": 53, "633 nm": 54, "650 nm": 54}, "permittivity_at_633_nm": {"ε1": 8.4, "ε2": 25}, "interband_ε2": {"0.5 eV": 43, "0.75 eV": 33, "1 eV": 30, "1.25 eV": 30, "1.5 eV": 24, "2 eV": 24, "3 eV": 18, "5 eV": 11}, "colour_CIELAB": {"L*": 78, "a*": 0, "b*": 1, "C*": 1}, "sunlight_absorbed_by_an_opaque_piece_percent": 43, "daylight_through_a_10_nm_film_percent": 19, "width_of_hyperbolic_range_eV": 0.0, "absorption_of_a_small_sphere_in_water_um2_per_um3": {"400 to 700 nm": 11, "700 to 1350 nm": 4.4}, "mean_interband_ε2_from_800_to_2500_nm": 31}, "structure": {"cell": {"a": 2.945, "b": 15.833, "c": 4.7}, "sites": [["Ta", "4d", 0, 0.3533, 0], ["Ir", "2a", 0, 0, 0.5031], ["Ir", "4d", 0, 0.0938, 1.0021], ["B", "2b", 0, 0.5, 0.659], ["B", "4d", 0, 0.2227, 0.197], ["B", "4d", 0, 0.2215, 0.8033]], "relaxed_in": "r²SCAN", "starting_structure": "a calculated one, made by putting other elements into a structure from the Materials Project or the Crystallography Open Database and relaxing it with the learned potential PET-OMat"}, "ground_state": {"method": "r²SCAN", "program": "dft", "energy_above_hull_meV_per_atom": 55, "magnetic_order": "none"}, "notes_on_the_results": {"notes": ["The free electrons' plasma energy is 4.13 eV (4.0 along a, 2.5 along b and 5.4 along c). The plasmon is given for light polarised along c, where the crystal conducts best. That polarisation's ε₁ first rises through zero at 1.55 eV, but with an ε₂ of 18 that is too damped to count as a plasmon. That polarisation has no plasmon up to 24 eV.", "For light polarised along c, the ε₂ of the transitions between bands is already over 1 at 0.3 eV, the lowest energy that is looked at, so no onset is given.", "At 633 nm, depending on the polarisation, it reflects 56% along a, 55% along b and 50% along c, a contrast of 7 points by the unrounded values.", "The absorption of a small sphere of it in water has no strong, clear peak between 0.5 and 5 eV, but rises to 40 μm² per μm³ by 5 eV. The sphere's plasmon needs ε₁ near −3.5 and a small ε₂.", "From 5.48 eV to 8 eV, the highest that is looked at, ε₁ is negative for one polarisation and positive for another, and that is the widest of several such stretches. But to count as hyperbolic it has to be larger in size than ε₂ in both, and no such range is 0.05 eV wide. Within that stretch it comes nearest at 7.72 eV, where ε is 1.1 + 6.5i along a, −1.7 + 7.6i along b and 0.33 + 7.4i along c."]}, "run_times": {"this_property": ["r²SCAN single point with independent-particle optics (10 atoms, 560 k-points, 140-point k-mesh for the optics, 110 bands, k·p interpolation between the k-points): 57 s on 4 vCPUs (AMD EPYC)."]}}